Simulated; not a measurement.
{"material": "amorphous Ni₆₄B₃₆", "nominal_atomic_percent": {"B": 36.0, "Ni": 64.0}, "how_its_cells_were_made": "The learned potential PET-MAD-S 1.6 cooled 6 melts of about 100 atoms (starting temperature 2300 to 2600 K) at 63 to 72 K/ps, with its pressure corrected to DFT's, to 45% of their starting temperature, and then to 300 K in a few ps. VASP, in r²SCAN at one k-point, without spin, then relaxed each glass's atoms and volume at 0 K. So fast a quench leaves more disorder than a real glass has, and the composition may really crystallise or unmix.", "cell": "Number 2 of 6. One cell's values scatter about the glass's.", "atoms_in_the_cell": {"B": 36, "Ni": 64}, "structure": {"method": "A learned potential's quench, relaxed in r²SCAN by VASP.", "cubic_cell_side_angstrom": 9.595, "positions_angstrom": {"B": [[5.17, 3.51, 7.0], [5.8, 5.88, 0.27], [7.11, 5.65, 1.5], [2.63, 3.13, 5.0], [1.18, 7.98, 2.69], [6.68, 6.03, 7.32], [7.4, 4.31, 4.41], [3.26, 6.41, 9.25], [0.32, 1.76, 6.26], [6.87, 4.14, 7.83], [1.86, 4.98, 4.81], [8.13, 1.77, 2.58], [1.62, 1.62, 2.46], [0.47, 4.38, 1.91], [6.22, 1.41, 5.11], [5.54, 1.73, 9.13], [9.4, 9.56, 4.88], [3.49, 7.0, 7.49], [5.96, 8.87, 2.67], [5.19, 8.93, 7.42], [9.54, 6.15, 9.28], [3.27, 0.19, 4.6], [6.31, 8.56, 0.8], [4.78, 3.58, 2.69], [3.23, 1.25, 1.46], [8.47, 9.39, 8.13], [7.75, 6.1, 3.27], [7.79, 2.51, 0.97], [1.81, 7.64, 6.68], [7.84, 8.45, 5.3], [0.53, 9.18, 8.86], [8.61, 4.39, 5.78], [2.98, 4.65, 9.06], [3.8, 6.31, 2.84], [4.79, 6.32, 4.49], [2.3, 1.9, 8.83]], "Ni": [[0.86, 9.45, 6.72], [5.83, 9.18, 5.58], [8.76, 2.41, 4.45], [3.84, 0.59, 8.78], [1.53, 1.28, 4.64], [6.41, 3.98, 0.31], [4.14, 5.0, 1.21], [7.28, 7.99, 7.16], [9.06, 6.09, 1.75], [8.0, 3.98, 2.34], [5.16, 7.07, 6.45], [1.33, 3.44, 3.38], [5.93, 5.15, 3.18], [4.54, 2.61, 5.28], [3.39, 9.04, 6.45], [4.02, 3.01, 8.6], [0.11, 2.4, 1.46], [8.79, 3.17, 7.29], [4.91, 7.62, 8.99], [5.0, 0.71, 3.62], [6.92, 3.01, 6.01], [8.07, 0.72, 6.36], [2.93, 7.4, 1.45], [8.9, 4.19, 0.04], [1.56, 5.48, 0.64], [7.75, 6.23, 5.53], [5.66, 4.93, 5.62], [2.34, 8.24, 8.65], [4.48, 9.29, 1.32], [1.72, 6.11, 3.13], [2.38, 3.08, 0.98], [7.43, 2.11, 8.74], [8.67, 0.3, 0.47], [0.62, 6.26, 5.8], [3.25, 4.28, 6.56], [4.77, 2.33, 1.25], [1.63, 8.4, 4.69], [0.33, 1.49, 8.35], [5.0, 5.23, 8.17], [3.66, 4.65, 3.92], [6.47, 7.48, 4.03], [1.42, 3.61, 8.35], [0.12, 0.22, 2.85], [2.55, 9.48, 2.76], [8.52, 5.45, 7.63], [3.02, 6.49, 5.5], [1.63, 0.59, 0.57], [9.09, 7.59, 3.92], [1.8, 5.92, 7.85], [3.36, 2.28, 3.24], [0.55, 7.9, 0.79], [6.62, 0.92, 1.51], [9.56, 7.57, 7.91], [9.31, 5.01, 4.03], [4.16, 8.06, 3.8], [0.93, 3.67, 5.9], [7.46, 0.31, 3.85], [5.42, 1.42, 7.12], [2.5, 1.84, 6.81], [6.5, 9.53, 8.78], [6.38, 2.69, 3.52], [7.78, 8.2, 2.03], [7.5, 6.97, 9.48], [5.45, 7.04, 1.81]]}}, "density": {"method": "The volume that VASP's r²SCAN gave after the learned potential's quench.", "known_error": "Against 31 measured amorphous metals it was 3% high on average, and its root-mean-square error in a change was 9%.", "g_per_cm3": 7.79}, "resistivity": {"method": "Calculated by the Kubo–Greenwood formula, in r²SCAN without spin, by our plane-wave PAW DFT code, at 500 eV on a shifted 3×3×3 mesh. The formula's delta function is broadened to a half-width of 0.1 eV at 1/e of its height. The conductivity is averaged over the axes. The structure is VASP's relaxed one, with no thermal motion, so the temperature enters only by the Fermi function. Spin–orbit coupling, localisation beyond the cell, and a real sample's impurities, voids and surfaces are left out.", "known_error": "It narrowly missed our bar on 93 measured amorphous metals with under 40% of Mn, Fe and Co. It was about 10% low on average, and the root-mean-square error of the logarithm was 26% (32% among films), against 53% for one constant. By a split made afterwards, the 71 that are based on transition metals give 21% against 28%, with 83% of clearly different pairs in the right order, where our bar is 85%. All ten that measure over 300 µΩ cm came out at 0.4 to 0.7 of that. Only one of the 93 held nitrogen, and none was a boride or phosphide of an early transition metal.", "at_300_k_microohm_cm": 159.0, "at_other_broadenings_microohm_cm": {"0.05 eV": 156.0, "0.2 eV": 142.0, "0.4 eV": 140.0}, "notes_on_the_results": {"cautions": ["Among the checked alloys that were calculated at 100 to 200 µΩ cm, one constant did as well as this method (22%), so a small difference from another such alloy may not be real."]}}, "density_of_states": {"method": "Our sums over the same levels, in r²SCAN without spin, by our plane-wave PAW DFT code, each broadened by exp(−x²/s²) with s = 0.15 eV, and counting both spins.", "known_error": "It wasn't checked against measurements. A measured Sommerfeld coefficient is larger than the bare one, by the electrons' coupling to vibrations and spins.", "at_the_fermi_level_per_ev_and_atom": 0.44}, "run_times": ["r²SCAN ground state and Kubo–Greenwood sums in our DFT code (100 atoms): 131 s on 16 vCPUs (AMD EPYC)."]}